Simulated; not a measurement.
{"formula": "Rb3Y3NpTe8", "space_group": "R-3m", "property": "electric field gradients and quadrupole couplings", "method": {"name": "r²SCAN+rVV10", "program": "dft", "known_error": "In our tests on 74 crystals, none a known magnet or with a U, 83 quadrupole couplings lay typically 10% from the measured ones, but small ones can be far off, and in four salts with nearly degenerate d orbitals Fe's Mössbauer splittings were mostly 1.6 to 3 times too large."}, "notes": ["The gradients are for atoms at rest. Vzz is the tensor's principal value of largest size. A coupling is the size of eQVzz/h, for the isotope's tabulated quadrupole moment Q (Stone, IAEA, INDC(NDS)-0833, 2021). A site's number counts its element's sites in the structure's order.", "Spin–orbit coupling is left out, which can move the gradients at and beside Np and Te. In our tests it moved some heavy elements' by next to nothing, and Bi's in Bi₂Se₃ by over half.", "The gradients are those of the magnetic state, whose order, uneven filling of the orbitals or slight distortion can give a site a gradient or an asymmetry that the structure's symmetry forbids. Where it makes a site's atoms differ, the largest is given. An NQR line leaves out the hyperfine field of that order, which would split it.", "The remaining notes are on the crystal's structure and ground state.", "A partly filled 5f shell has several states in r²SCAN, and a calculation can end in one that is up to 0.1 eV per atom above the lowest, with another gap and another ranking of the magnetic orders.", "The ground state's moments on neptunium are the spins alone, without the orbital moments that spin–orbit coupling brings. The real moments on neptunium, and their order, may be quite different, or they may vanish.", "With moments on an open 5f shell, the gap in r²SCAN+rVV10 was typically one to two thirds of HSE06's in our tests, both without spin–orbit coupling, which may narrow them.", "r²SCAN+rVV10 can choose the wrong magnetic order, or give one to a crystal that really has none."], "caution": "The crystal's structure or ground state is in some doubt; see the notes after the results.", "values": {"sites": {"Rb": {"Vzz_1e21_V_per_m2": -3.36, "asymmetry": 0.47, "Vzz_axis": "along c", "isotope": "87Rb", "quadrupole_coupling_size_MHz": 10.9, "highest_NQR_line_MHz": 5.63}, "Y": {"Vzz_1e21_V_per_m2": -0.33, "asymmetry": 0.47}, "Np": {"Vzz_1e21_V_per_m2": null}, "Te1": {"Vzz_1e21_V_per_m2": 0.75, "asymmetry": 0.0}, "Te2": {"Vzz_1e21_V_per_m2": -3.63, "asymmetry": 0.01}}}, "structure": {"cell": {"a": 8.841, "c": 25.82}, "sites": [["Rb", "9d", 0.5, 0, 0.5], ["Y", "9e", 0.5, 0, 0], ["Np", "3a", 0, 0, 0], ["Te", "6c", 0, 0, 0.2662], ["Te", "18h", 0.1663, 0.8337, 0.0672]], "relaxed_in": "r²SCAN+rVV10", "starting_structure": "a calculated one from the Alexandria database"}, "ground_state": {"method": "r²SCAN+rVV10", "program": "dft", "energy_above_hull_meV_per_atom": 47, "magnetic_order": "ferromagnetic", "kind_of_order_is_decided_in_this_method": false}, "notes_on_the_results": {"notes": ["In 10²¹ V/m², Vzz comes out as −11.5 (asymmetry 0.00) at Np. That isn't given as a value, since the f shell may be partly filled, and this calculation can't be relied on for which of its orbitals are filled.", "The remaining notes are on the crystal's structure and ground state.", "The magnetic order is undecided, since the lowest states are too close to rank with confidence.", "The magnetic order is in doubt, since the runs that ranked the orders may have filled the orbitals differently."]}, "run_times": {"this_property": ["r²SCAN+rVV10 single point with electric field gradients (15 atoms, 108 k-points, spin-polarised): 74 s on 16 vCPUs (Intel Xeon)."]}}